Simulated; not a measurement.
{"formula": "CsCd(NO2)3", "space_group": "R3", "property": "Seebeck coefficient against doping and temperature", "of": {"carriers": "electrons"}, "method": {"name": "Boltzmann equation at a constant relaxation time, on HSE06's bands with spin–orbit coupling, as our own script fitted them to its levels and r²SCAN's", "program": "The DFT code and BoltzTraP2 26.3.1", "known_error": "In our only tests with gaps over 1 eV in r²SCAN, on three oxides and TiCoSb, whose gaps reach 2.2 eV, it fell short of all 14 measured coefficients, typically by a third."}, "notes": ["BoltzTraP2 interpolated the bands from 210 k-points that symmetry leaves distinct, and misses further points near the edges by about 1 meV.", "Each mass is that of one parabolic band with as many electrons and the same conductivity or Seebeck coefficient.", "The values without an axis are for grains of all orientations side by side.", "While one sign of carrier conducts, the coefficient depends on how the relaxation time changes with energy, and not on its length. The second set of values has scattering in proportion to the density of states, which in doped crystals missed measurements by more, nearly always falling short, and sometimes had the wrong sign.", "Doping only moves the Fermi level in the static crystal's bands, which is crude at 10²¹ per cm³. Phonon drag and polarons are left out, and whether the crystal can be so doped or so heated isn't calculated.", "The remaining notes are on the crystal's structure and ground state.", "The gap in r²SCAN is typically 20 to 30% too narrow, by our tests."], "caution": "Some of these results are doubtful; see the notes after them.", "structure": {"cell": {"a": 7.731, "c": 9.396}, "sites": [["Cs", "3a", 0, 0, 0], ["Cd", "3a", 0, 0, 0.4632], ["N", "9b", 0.1776, 0.3869, 0.3056], ["O", "9b", 0.0098, 0.2348, 0.2854], ["O", "9b", 0.1042, 0.7253, 0.4077]], "relaxed_in": "r²SCAN", "starting_structure": "a measured one from the Crystallography Open Database"}, "values": {"net_doping_per_cm3": [1e+18, 1e+19, 1e+20, 1e+21], "seebeck_coefficient_microvolt_per_K": {"300 K": [-846, -648, -449, -250], "600 K": [-884, -686, -487, -287], "900 K": [-897, -698, -500, -300]}, "seebeck_coefficient_with_scattering_by_density_of_states_microvolt_per_K": {"300 K": [-857, -658, -460, -264], "600 K": [-888, -690, -491, -291], "900 K": [-902, -704, -505, -305]}, "seebeck_coefficient_by_axis_microvolt_per_K": {"a": {"300 K": [-844, -645, -447, -247], "600 K": [-876, -678, -479, -279], "900 K": [-888, -690, -491, -291]}, "c": {"300 K": [-852, -654, -456, -258], "600 K": [-901, -703, -504, -306], "900 K": [-913, -715, -516, -316]}}, "conductivity_over_relaxation_time_1e18_per_ohm_m_s": {"300 K": [0.0016, 0.016, 0.15, 1.5], "600 K": [0.0011, 0.011, 0.11, 1.1], "900 K": [0.00087, 0.0087, 0.087, 0.85]}, "conductivity_over_relaxation_time_by_axis_1e18_per_ohm_m_s": {"a": {"300 K": [0.0017, 0.017, 0.17, 1.6], "600 K": [0.0012, 0.012, 0.12, 1.1], "900 K": [0.00086, 0.0086, 0.086, 0.84]}, "c": {"300 K": [0.0013, 0.013, 0.13, 1.3], "600 K": [0.0011, 0.011, 0.11, 1.0], "900 K": [0.00088, 0.0088, 0.088, 0.87]}}, "fermi_level_above_the_conduction_band_bottom_eV": {"300 K": [-0.21, -0.15, -0.09, -0.03], "600 K": [-0.46, -0.34, -0.22, -0.1], "900 K": [-0.71, -0.54, -0.36, -0.17]}, "conductivity_mass_in_electron_masses": {"300 K": [18, 18, 18, 19], "600 K": [25, 25, 25, 26], "900 K": [32, 32, 32, 33]}, "seebeck_mass_in_electron_masses": {"300 K": [15, 15, 15, 15], "600 K": [10, 10, 10, 9.9], "900 K": [7.6, 7.6, 7.5, 7.3]}, "highest_power_factor_over_relaxation_time_1e10_W_per_m_K2_s": {"300 K": 9.3, "600 K": 9.1, "900 K": 7.6}, "doping_at_that_power_factor_per_cm3": {"300 K": 1e+21, "600 K": 1e+21, "900 K": 1e+21}, "seebeck_coefficient_at_that_power_factor_microvolt_per_K": {"300 K": -250, "600 K": -287, "900 K": -300}, "gap_of_these_bands_eV": 4.25}, "ground_state": {"method": "r²SCAN", "program": "dft", "energy_above_hull_meV_per_atom": 101, "magnetic_order": "none"}, "notes_on_the_results": {"notes": ["The electrons are so heavy that they may hop rather than move in bands, which the calculation assumes.", "The bands are r²SCAN's, corrected by a fit to HSE06's own levels at 47 k-points. Near the edges the fit misses a point that is left out of it by about 1 meV, on average.", "The bands have a gap of 4.25 eV, against a gap of 2.80 eV in r²SCAN with spin–orbit coupling.", "Within 0.3 eV of their bottom, the conduction bands have minima at the zone-boundary point k = (0.5, 0.5, 0) (3 valleys), at the zone-boundary point k = (0.5, 0.5, 0) (3 valleys, 0.07 eV higher) and at a point near k = (0, 0, 0.75) (2 valleys, 0.14 eV higher). Here k is in the reciprocal axes of the conventional cell. Valleys with a barrier of under 15 meV between them count as one.", "The highest power factor is sought among the dopings of 10¹⁷ to 10²¹ per cm³ that give the coefficient the carriers' own sign, and leave the Fermi level within 0.5 eV of the gap. At 300, 600 and 900 K it is still rising at one of those limits.", "The remaining notes are on the crystal's structure and ground state.", "Learned potentials relaxed some other structures of this formula and put them higher, and DFT didn't calculate them, so one may still be lower."]}, "run_times": {"this_property": ["r²SCAN+SOC single point with band energies, 5 runs (11 atoms, 54 k-points): from 5 s (bands at 8 k-points) to 36 s (bands at 88 k-points) on 16 vCPUs, summing to 92 s.", "r²SCAN+SOC single point with band energies (11 atoms, 54 k-points, bands at 2 k-points): 15 s on 4 vCPUs (Intel Xeon).", "Gaussian-process model of a hybrid's correction to the bands, 3 runs: 1 to 2 s each on 4 vCPUs, summing to 5 s.", "HSE06+SOC single point with band energies, 2 runs (11 atoms, 32 k-points, light settings): 2.1 min (bands at 22 k-points) and 2.8 min (bands at 17 k-points) on 16 vCPUs.", "BoltzTraP2, band interpolation and Boltzmann transport (11 atoms, 12 bands, 210 irreducible k-points): 7 s on 4 vCPUs (Intel Xeon).", "BoltzTraP2, band interpolation and search for valleys (11 atoms, 12 bands, 210 irreducible k-points): 3 s on 4 vCPUs (Intel Xeon).", "Together these used 1.7 vCPU-hours."]}}